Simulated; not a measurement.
{"formula": "LuVO4", "space_group": "I4_1/a", "property": "point defect", "of": {"defect": "Mo on V's site"}, "method": {"name": "HSE06 supercell at one k-point, with the atoms held where r²SCAN left them after a search in PBEsol, and corrected for its size", "program": "VASP 6.6.1, with our DFT code for the band gap and the permittivities, and pydefect 0.10.1 for the correction", "known_error": "Twenty donors' levels were 0.13 eV from measured ones on average, but the eight deeper than 0.1 eV were 0.3 off and the worst 1.2."}, "notes": ["Charges from +1 to −1 were calculated, in a supercell of 60 atoms whose images lie 9.6 Å apart. There, at one mean-value k-point, away from Γ, VASP relaxed seven defect structures with PBEsol, and then, with r²SCAN, the best at each charge that the defect held. A relaxation stops, often at its first step in the second functional, once it is predicted to gain under 4 meV more in the first or 8 meV in the second, and that gain is counted. One that runs out of steps may have up to 50 meV left. The size correction (after Kumagai and Oba) uses a static permittivity of 12.2 to 17.7 by axis.", "Only the nearest neighbours are listed, so longer bonds may be left out.", "In such a compound of V, HSE06's gap may be too wide as well as too narrow, and the levels' depths err with it.", "The remaining notes are on the crystal's structure and ground state.", "A real form can lie above another if it is made at high pressure or temperature. DFT can also misrank two forms, as r²SCAN puts rutile above anatase, and hcp Co above bcc.", "In our tests on thirteen oxides of pentavalent V, the gap in r²SCAN was from 13% narrower than the measured one to 30% wider, and more often wider."], "caution": "Some of these results are doubtful; see the notes after them.", "values": {"host_band_gap_eV": 4.17, "stable_charges": [1, 0], "further_charges_may_be_stable": true, "transition_levels": [{"charges": "+1/0", "above_valence_band_eV": 3.34, "below_conduction_band_eV": 0.83}]}, "structure": {"origin_choice": 2, "cell": {"a": 4.97, "c": 10.991}, "sites": [["Lu", "4a", 0, 0.25, 0.125], ["V", "4b", 0, 0.25, 0.625], ["O", "16f", 0.1502, 0.006, 0.2938]], "relaxed_in": "r²SCAN", "starting_structure": "a calculated one from the Materials Project"}, "ground_state": {"method": "r²SCAN", "program": "our DFT code", "energy_above_hull_meV_per_atom": 21, "magnetic_order": "none"}, "notes_on_the_results": {"notes": ["VASP then ran HSE06 on three of the defect's structures and on the perfect cell, with the atoms held. Those are the states that were stable in r²SCAN or might become so, with any other spin that lay lowest in PBEsol but that neither of the two could hold, and the hybrid hasn't tested any other charge. The valence-band top is the perfect cell's highest level, moved by r²SCAN's step from its k-point to the true top, and the gap of 4.2 eV is HSE06's by our DFT code.", "As the Fermi level rises through the gap, the defect's charge goes from +1 to 0. (+1/0) lies 3.34 eV above the valence-band top and 0.83 eV below the conduction-band bottom. No negative state was found to be stable in the gap (but no starting structure put a second electron into the first one's distortion).", "Counting from the valence-band top, the study from r²SCAN's energies, in the same gap, has (+1/0) at 3.27 eV. That study's energy at a charge of 0 isn't plain r²SCAN's, whose self-interaction tends to spread a carrier. The trapped electron's energy is taken from its orbital, as calculated in the same structure without that carrier.", "At a charge of +1, it has 4 O at 1.77 Å, where V had 4 O at 1.72 Å. At a charge of 0, with one unpaired electron and 81% of the atoms' spin on one Mo, it has 4 O at 1.83 Å, where V had 4 O at 1.72 Å.", "With self-interaction taken out, the study in r²SCAN traps an electron 0.90 eV from the conduction-band bottom, at a charge of 0. Methods can differ by half an eV or more on such a carrier, even on one structure.", "Where Mo has a partly filled d or f shell, its levels are less sure, since its structures and spins come from semilocal functionals, and a hybrid too can misplace such a shell. At a charge of −1 the extra electrons spread widely from each of the search's usual starting structures that settled in PBEsol, whose conduction band lies too low. So two distorted starting structures were relaxed again at a k-point where that band lies 0.11 eV higher. None gave a settled structure with those electrons localised in the gap. A DX centre isn't ruled out.", "The remaining notes are on the crystal's structure and ground state.", "The crystal's relaxation began in space group C2/c with 12 atoms in the primitive cell, and ended within 0.03 Å of the higher symmetry of space group I4_1/a.", "The crystal lies 21 meV per atom above another structure of this formula, a measured one (COD 9013518) in space group I4_1/amd."]}, "run_times": {"this_property": ["Our DFT code, r²SCAN single point (12 atoms, 75 k-points): 6 s on 4 vCPUs (AMD EPYC).", "Our DFT code, HSE06 single point with band energies (12 atoms, 75 k-points, bands at 2 k-points): 39 s on 16 vCPUs (AMD EPYC).", "Our DFT code, r²SCAN single point with band energies (12 atoms, 128 k-points, bands at 4 k-points): 9 s on 4 vCPUs (AMD EPYC).", "Our DFT code, r²SCAN DFPT Γ-point phonons, permittivity and Born charges with their ground state (12 atoms, 128 k-points, further k-points of its own for the field's response): 24 s on 16 vCPUs (AMD EPYC).", "pydefect, finite-size charge corrections, 13 runs: 2 to 3 s each on 4 vCPUs, summing to 27 s.", "Its runs, timed or not, include those on the perfect crystal, and the semilocal search for the defect's structures."]}}